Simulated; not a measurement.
{"formula": "RbPbTbBr6", "space_group": "P-31c", "property": "band gap", "method": {"name": "HSE06, without phonons or spin–orbit coupling", "program": "our DFT code", "known_error": "In our tests on ten halides of Tl or Pb, HSE06 without spin–orbit coupling missed the measured gap by 0.3 eV on average, either way."}, "notes": ["Spin–orbit coupling, which is left out, may narrow this gap.", "In our tests on 186 insulators with lead, it took 0.3 eV off the gap in the median, and up to 1.4.", "HSE06's band edges were sought on its k-mesh, at points where the ground state's bands lie at or near their edges, and where its own levels pointed to a narrower gap. So a place that symmetry doesn't fix is usually taken from those bands, and is only rough.", "Real 4f levels can lie within the gap, and absorb light below it.", "The gap with spin–orbit coupling isn't calculated, since our PAW files with 4f electrons in the core are only scalar-relativistic.", "Coordinates of k are in the reciprocal axes of the conventional cell.", "The remaining notes are on the crystal's structure and ground state.", "Tb is calculated as trivalent, with its 4f electrons held in the core, so their moment and levels are left out. Its PAW file is pslibrary's, regenerated with an added f projector that was set by agreement with VASP."], "values": {"band_gap_eV": 5.03, "gap_type": "indirect", "valence_top_at": "near k = (0.27, 0.2, 0)", "conduction_bottom_at": "Γ", "least_direct_gap_eV": 5.07, "least_direct_gap_at": "near k = (0.31, 0.31, 0.22)", "band_gap_with_spin_orbit_eV": null}, "structure": {"cell": {"a": 7.608, "c": 13.871}, "sites": [["Rb", "2b", 0, 0, 0], ["Pb", "2c", "1/3", "2/3", 0.25], ["Tb", "2d", "2/3", "1/3", 0.25], ["Br", "12i", 0.021, 0.3834, 0.6311]], "relaxed_in": "r²SCAN+rVV10", "starting_structure": "a calculated one from the Alexandria database"}, "ground_state": {"method": "r²SCAN+rVV10", "program": "our DFT code", "energy_above_hull_meV_per_atom": 35, "band_gap_eV": 4.51, "magnetic_order_without_4f_moments": "none"}, "run_times": {"this_property": ["Our DFT code, HSE06 single point with band energies (18 atoms, 12 k-points, bands at 5 k-points): 1.9 min on 16 vCPUs (AMD EPYC)."]}}